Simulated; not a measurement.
{"formula": "C7H7ClCuNO", "space_group": "P2_1/c", "property": "refractive index and optical absorption", "method": {"name": "r²SCAN+rVV10 by independent particles, moved to HSE06's gap, without excitons, local fields, phonons or spin–orbit coupling", "program": "dft", "known_error": "In our tests on 54 crystals with direct gaps over 1.2 eV, it missed the refractive index measured below the gap by 3% on average, while Abbe numbers were about a quarter too high, and absorption near the edge was often only half the measured."}, "notes": ["The onsets share the error of HSE06's gap. In our tests on 80 compounds of Cu or Ag, HSE06 missed the measured gap by 0.35 eV on average, and was usually too narrow.", "Coordinates of k are in the reciprocal axes of the conventional cell.", "The remaining notes are on the crystal's structure and ground state.", "r²SCAN binds monovalent Cu in halides too weakly against divalent Cu and the metal, by 0.3 to 0.5 eV for each Cu atom in our tests against measurement. So it makes the real CuCl, CuBr and CuI unstable, and halides with less Cu too stable.", "r²SCAN+rVV10 puts Cu's and Ag's filled d levels too high, so such a compound's gap is typically 0.6 to 1.1 eV too narrow, and can close."], "caution": "Some of these results are doubtful; see the notes after them.", "structure": {"cell": {"a": 3.687, "b": 15.822, "c": 12.886, "beta": 97.55}, "sites": [["N", "4e", 0.2016, 0.1579, 0.0963], ["H", "4e", 0.0563, 0.7305, 0.5249], ["H", "4e", 0.1381, 0.1477, 0.7752], ["H", "4e", 0.2097, 0.0237, 0.6302], ["H", "4e", 0.1555, 0.5412, 0.7985], ["H", "4e", 0.2344, 0.0122, 0.4218], ["H", "4e", 0.4137, 0.2166, 0.3477], ["H", "4e", 0.4488, 0.0955, 0.2276], ["Cu", "4e", 0.2462, 0.0615, 0.0031], ["C", "4e", 0.0179, 0.1983, 0.6186], ["C", "4e", 0.0465, 0.2298, 0.0579], ["C", "4e", 0.0824, 0.5382, 0.8781], ["C", "4e", 0.1535, 0.6211, 0.933], ["C", "4e", 0.1543, 0.2018, 0.7247], ["C", "4e", 0.3076, 0.2232, 0.2656], ["C", "4e", 0.3279, 0.155, 0.1993], ["O", "4e", 0.3435, 0.6266, 0.0179], ["Cl", "4e", 0.3251, 0.5608, 0.6118]], "relaxed_in": "r²SCAN+rVV10", "starting_structure": "a measured one from the Crystallography Open Database"}, "values": {"refractive_index_at_long_wavelengths": 1.81, "electronic_permittivity": 3.27, "refractive_index_at_589_nm": 1.88, "refractive_index_at_589_nm_by_polarisation": {"at 13° from a": 1.69, "along b": 1.97, "at 20° from c": 1.98}, "birefringence_at_long_wavelengths": 0.248, "birefringence_at_589_nm": 0.288, "abbe_number": null, "onset_of_direct_absorption_at_1_per_μm_eV": 2.59, "onset_above_band_gap_eV": 0.15, "onset_of_direct_absorption_at_10_per_μm_eV": 3.63, "direct_absorption_at_589_nm_per_μm": 0, "efficiency_of_an_ideal_solar_cell_0.5_μm_thick_by_direct_absorption_percent": 9.8}, "ground_state": {"method": "r²SCAN+rVV10", "program": "dft", "energy_above_hull_meV_per_atom": 236, "magnetic_order": "none"}, "notes_on_the_results": {"notes": ["Every transition is moved up by 1.31 eV, which makes the least direct gap 2.56 eV, as in HSE06. The band gap in HSE06 is 2.43 eV, and without phonons nothing is absorbed between the two.", "The transition across r²SCAN+rVV10's least direct gap, at a point near k = (0.05, 0, −0.06), is forbidden or nearly so: its Kane energy 2|p|²/m is under 0.01 eV. The first transition at that point whose mean Kane energy is 1 eV or more lies 2.95 eV higher.", "The polarisations' onsets lie close together: their spread, from where one reaches 1 per μm to where all do, is 0.02 eV.", "Up to 10 eV, the mean ε₂, smoothed by 0.1 eV, has 6 peaks, of which the lowest in energy and the most prominent are 1.1 at 4.2 eV, 4.6 at 5.6 eV, 5.0 at 6.4 eV and 2.7 at 7.9 eV.", "The mean index rises by 0.1260 from 656 to 486 nm, for an Abbe number of 7.0, which doesn't count, since the crystal absorbs at or near those wavelengths.", "Sunlight (AM1.5G) offers 7.0 mA/cm² above the band gap of 2.43 eV, of which a film 500 nm thick on a mirror, with no reflection at its front, absorbs 5.0 by direct transitions. With only the radiative loss of a perfect absorber with that gap, a film's efficiency would be 9.8%. That is as uncertain as the absorption near the edge.", "The shift exceeds the gap that it corrects, so the strength of the absorption near the edge is uncertain. Local fields would lower the index and the absorption most for light polarised perpendicular to its chains.", "The remaining notes are on the crystal's structure and ground state.", "Its volume ends 6% smaller than in the measured structure from which it began. The calculation leaves out thermal and zero-point expansion."]}, "run_times": {"this_property": ["HSE06 single point with band energies (72 atoms, 12 k-points, bands at 7 k-points): 49 s on 32 vCPUs (AMD EPYC).", "r²SCAN+rVV10 single point with independent-particle optics (72 atoms, 24 k-points, 12-point k-mesh for the optics, 322 bands, k·p interpolation between the k-points): 49 s on 16 vCPUs (AMD EPYC).", "r²SCAN+rVV10 single point with independent-particle optics (72 atoms, 24 k-points, 1 k-point for the optics, 87 empty bands): 48 s on 16 vCPUs (AMD EPYC).", "Together these used 52 vCPU-minutes."]}}